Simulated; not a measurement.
{"formula": "Y3Cu2CmO8", "space_group": "P4mm", "property": "magnetic ground state among collinear orders", "method": {"name": "r²SCAN", "program": "dft", "known_error": "On compounds of Ce, Yb and the actinides in our tests, it told rightly whether a magnet has a net moment or is an antiferromagnet in 29 of 41, and gave moments to 30 of 43 that have no magnetic order."}, "notes": ["The moments are spins alone, and a site's is that within a sphere whose radius is about 0.4 of its atom's shortest bond.", "A label such as Cu1 counts that element's sites, in the structure's order.", "The values with spin–orbit coupling rest on a further run, with no atom moved and the spins started along c. All the others leave it out.", "Nearly all the compounds of Cm from which the hull is built are copies of like elements' compounds, so a missing competing phase is likelier than usual.", "r²SCAN binds monovalent Cu in oxides too weakly against divalent Cu and the metal, by about 0.1 eV for each Cu atom in our test against measurement. So it makes Cu₂O unstable against CuO and Cu, though the real one is stable.", "The fillings of the 5f orbitals in these states weren't compared, so some of the difference between them may not be a coupling of the spins.", "Without a U, r²SCAN can turn an insulating oxide or halide with moments into a metal.", "r²SCAN can give a metal moments that are too large, or that the real one lacks, and can choose the wrong order."], "caution": "Some of these results are doubtful; see the notes after them.", "structure": {"cell": {"a": 3.863, "c": 11.766}, "sites": [["Y", "1a", 0, 0, 0], ["Y", "1a", 0, 0, 0.298], ["Y", "1b", 0.5, 0.5, 0.4923], ["Cu", "1a", 0, 0, 0.6406], ["Cu", "1b", 0.5, 0.5, 0.1478], ["Cm", "1b", 0.5, 0.5, 0.7961], ["O", "2c", 0.5, 0, 0.1473], ["O", "2c", 0.5, 0, 0.3944], ["O", "2c", 0.5, 0, 0.6397], ["O", "2c", 0.5, 0, 0.9017]], "relaxed_in": "r²SCAN", "starting_structure": "a guess, made by putting other elements into another crystal's structure, with its cell estimated from like compounds, by learned potentials and a fit to DFT's volumes"}, "values": {"magnetic_order": "antiferromagnetic", "kind_of_order_is_decided_in_this_method": true, "net_moment_μB_per_formula_unit": 0.0, "site_moments_μB": {"Cu1": [0.47, -0.47], "Cu2": [0.48, -0.48], "Cm": [6.3, -6.3]}, "with_spin_orbit": {"sizes_of_spin_moments_μB": {"Cu": 0.45, "Cm": 6.09}}, "without_it_on_the_same_k_points": {"sizes_of_spin_moments_μB": {"Cu": 0.47, "Cm": 6.3}}, "list_of_orders": [{"order": "the ground state's order (spins opposed in half of the Cm–Cu1 pairs at 3.27 Å, all of the Cu1–Cu1 pairs at 3.86 Å, all of the Cu2–Cu2 pairs at 3.86 Å, all of the Cm–Cm pairs at 3.86 Å and all of the Cm–Cu2 pairs at 4.14 Å)", "energy_meV_per_magnetic_atom": -92}, {"order": "spins opposed in half of the Cm–Cu1 pairs at 3.27 Å, all of the Cu1–Cu1 pairs at 3.86 Å, all of the Cu2–Cu2 pairs at 3.86 Å, all of the Cm–Cm pairs at 3.86 Å and none of the Cm–Cu2 pairs at 4.14 Å", "energy_meV_per_magnetic_atom": -90}, {"order": "another order (0.1 μB on Cu)", "energy_meV_per_magnetic_atom": -1.4}, {"order": "parallel spins (no moment on Cu)", "energy_meV_per_magnetic_atom": 0}]}, "ground_state": {"method": "r²SCAN", "program": "dft", "energy_above_hull_meV_per_atom": 26}, "notes_on_the_results": {"notes": ["By their coarse meshes of k-points, the list's energies can be several meV off.", "Spins are opposed in all of the Cm–Cm pairs at 3.86 Å and in none at 5.46 Å. The spins form alternating (110) layers, 2.7 Å apart. The pairs that O bridges at over 140° are Cu–O–Cu at 3.86 Å (179 to 180°), all opposed.", "This is the lowest state found from 16 collinear starts. The list's distances and energies, per Cm, are from rougher runs with fewer k-points, on the structure relaxed from parallel spins. With the two compared states relaxed and with the full k-points, this state lies 87 meV per Cm below parallel spins. The list leaves out further states, from +34 up.", "Spin–orbit coupling takes the ground state's density of states at the Fermi level from 0.10 to 0.21 per eV per atom."]}}